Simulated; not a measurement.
{"formula": "Tl6UO12", "space_group": "R-3", "property": "elastic stiffness", "method": {"name": "r²SCAN, from the stresses under strains of about 1% with the atoms relaxed, at 0 K", "program": "dft", "known_error": "In our tests of r²SCAN on semiconductors and insulators without moments, the bulk modulus was typically 6% from the measured one (167 crystals), and the shear modulus 4%, mostly too high (57)."}, "notes": ["The constants are the independent ones, in Voigt's notation, with x along a and y in the plane of a and b.", "The first three moduli are a polycrystal's, as Hill's means of Reuss's and Voigt's bounds, and they give the sound speeds and the Debye temperature. The hydrostatic bulk modulus is a single crystal's, in the limit of zero pressure. The minimum conductivity is Cahill's estimate of what vibrations alone would carry in the same solid fully disordered, at high temperature, and isn't the crystal's.", "An elastically stable crystal can still have unstable vibrations.", "The values leave out spin–orbit coupling.", "The remaining notes are on the crystal's structure and ground state.", "Where empty 5f levels set the gap, that in r²SCAN can be far narrower than a hybrid functional's, and we haven't tested it against measurement.", "With spin–orbit coupling a gap in r²SCAN is usually too narrow, so it needn't be nearer the real one than the gap without."], "structure": {"cell": {"a": 9.966, "c": 9.427}, "sites": [["Tl", "18f", 0.0344, 0.2512, 0.6448], ["U", "3a", 0, 0, 0], ["O", "18f", 0.0193, 0.1838, 0.8792], ["O", "18f", 0.0177, 0.2189, 0.3951]], "relaxed_in": "r²SCAN", "starting_structure": "a calculated one from the Alexandria database"}, "values": {"bulk_modulus_GPa": 133, "shear_modulus_GPa": 34.9, "young_modulus_GPa": 96.2, "poisson_ratio": 0.38, "elastically_stable": true, "elastic_constants_GPa": {"C11": 172, "C12": 108, "C13": 112, "C33": 193, "C44": 43.5, "C14": -13.0, "C15": 6.2}, "density_g_per_cm3": 10.2, "hydrostatic_bulk_modulus_GPa": 133, "bulk_modulus_bounds_GPa": [133, 133], "shear_modulus_bounds_GPa": [32.2, 37.5], "universal_anisotropy_index": 0.82, "bulk_over_shear_modulus": 3.82, "young_moduli_along_x_y_z_GPa": [80.1, 80.1, 103], "linear_compressibilities_along_x_y_z_per_TPa": [2.78, 2.78, 1.96], "longitudinal_sound_speed_km_per_s": 4.2, "transverse_sound_speed_km_per_s": 1.85, "mean_sound_speed_km_per_s": 2.09, "debye_temperature_K": 257, "minimum_lattice_thermal_conductivity_W_per_m_K": 0.75}, "ground_state": {"method": "r²SCAN", "program": "dft", "energy_above_hull_meV_per_atom": 5, "magnetic_order": "none"}, "run_times": {"this_property": ["r²SCAN relaxation in a fixed cell for the elastic constants, 5 runs (19 atoms, 250 k-points): from 17 s (3 steps) to 89 s (6 steps) on 16 vCPUs (Intel Xeon), summing to 5.6 min."]}}